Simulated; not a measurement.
{"formula": "Ba2MgPd4Ga3", "space_group": "P-4m2", "property": "electric field gradients and quadrupole couplings", "method": {"name": "r²SCAN", "program": "dft", "known_error": "In our tests on 74 crystals, 83 quadrupole couplings of various elements lay typically 10% from the measured ones, and within 25% four times in five, though small ones can be far off."}, "caution": "Some of these results are doubtful; see the notes after them.", "structure": {"cell": {"a": 4.506, "c": 10.676}, "sites": [["Ba", "2g", 0, 0.5, 0.2578], ["Mg", "1a", 0, 0, 0], ["Pd", "1c", 0.5, 0.5, 0.5], ["Pd", "1d", 0, 0, 0.5], ["Pd", "2g", 0, 0.5, 0.8651], ["Ga", "1b", 0.5, 0.5, 0], ["Ga", "2g", 0, 0.5, 0.6132]], "relaxed_in": "r²SCAN", "starting_structure": "a calculated one from the Alexandria database"}, "values": {"sites": null}, "ground_state": {"method": "r²SCAN", "program": "dft", "energy_above_hull_meV_per_atom": 43, "magnetic_order": "none"}, "notes_on_the_results": {"notes": ["The gradients are for atoms at rest. Vzz is the tensor's principal value of largest size, in 10²¹ V/m², and η its asymmetry. C_Q is the size of eQVzz/h, for ⁶⁹Ga, which has spin 3/2 and Q = +171 mb (Stone, IAEA, INDC(NDS)-0833, 2021). A site's number counts its element's sites in the structure's order. None is given as a value, since a gradient at Ga didn't settle.", "The gradient at Ga1 didn't settle, since its Vzz of about −0.01 changes by 0.06 on a coarser mesh of k-points.", "At Ga2, Vzz = −2.64 along c (towards a neighbouring Pd) and η = 0.21, so ⁶⁹Ga has C_Q = 10.9 MHz and its NQR line at 5.51 MHz. A coarser mesh of k-points changes it by 7%.", "By Löwdin's projections, Ga2's p orbital along the axis of Vzz holds 0.78 electrons, and the two across it 0.67 each on average. These counts move charge from anions to cations, so they compare only between sites with like neighbours, and to about 0.03 electron. In our tests an imbalance of under 0.2 electron followed the gradient poorly.", "Vzz at other sites: Ba −2.13 (with η = 0.92, so of unsure sign), Mg +0.95, Pd1 +8.00, Pd2 +9.15, Pd3 +7.25 (with η = 0.88, so of unsure sign).", "At another element's site that isn't called unsure, a coarser mesh of k-points may change the gradient by up to a quarter, or by 0.04 × 10²¹ V/m² where it is small."]}, "run_times": {"this_property": ["r²SCAN single point with electric field gradients (10 atoms, 1,960 k-points): 31 s on 16 vCPUs (AMD EPYC).", "r²SCAN single point with electric field gradients (10 atoms, 800 k-points): 47 s on 4 vCPUs (AMD EPYC).", "r²SCAN single point (10 atoms, 384 k-points): 37 s on 4 vCPUs (AMD EPYC).", "Together these used 14 vCPU-minutes."]}}